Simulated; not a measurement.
{"formula": "Sc5Si3", "space_group": "I4/mcm", "property": "magnetic moments under pressure", "method": {"name": "r²SCAN, from cells of slightly less and more volume with the shape and atoms relaxed, at 0 K", "program": "dft", "known_error": "In our tests of r²SCAN on three strongly magnetic metals, the net moment's fall with pressure was within 12% of the measured one in two of them, but three times too small in YFe₂, and in 29 crystals whose d ln m/d ln V was 1 or more, another meta-GGA found no magnetic order in half, and typically differed by a factor of two in the rest."}, "caution": "Some of these results are doubtful; see the notes after them.", "values": {"log_moment_slope_with_log_volume": null, "hydrostatic_bulk_modulus_GPa": 81.4}, "structure": {"cell": {"a": 10.64, "c": 5.433}, "sites": [["Sc", "4b", 0, 0.5, 0.25], ["Sc", "16k", 0.0821, 0.2152, 0], ["Si", "4a", 0, 0, 0.25], ["Si", "8h", 0.1591, 0.6591, 0]], "relaxed_in": "r²SCAN", "starting_structure": "a calculated one from the Alexandria database"}, "ground_state": {"method": "r²SCAN", "program": "dft", "energy_above_hull_meV_per_atom": 52, "magnetic_order": "ferromagnetic"}, "notes_on_the_results": {"notes": ["With 0.5% less and more volume (steps of 0.005 in ln V), and the shape and atoms relaxed, in the same magnetic order, the pressure changes by +0.417 and −0.398 GPa, which is a bulk modulus of 81.4 GPa. Each 1% of volume changes a by 0.22% and c by 0.55%.", "The integral of the spin density's size, which is 0.27 μB per atom, changes by −1.57% when squeezed and by +3.12% when stretched. Those make no single slope, as where the spin state changes. The squeezed side alone gives a d ln m/d ln V of 3.14 and the stretched side 6.24, and neither counts as a result.", "The usual steps of 2%, with a looser tolerance on the forces, were set aside, since their pressures changed unevenly and their spin densities changed unevenly. That may be the crystal's own response, in which case these results hold only for small changes of volume, or it may be numerical, as where a run ends in a higher electronic state.", "The three cells that give the values were all relaxed in the DFT code. The run times, inputs and messages also cover those of the larger steps.", "The remaining notes are on the crystal's structure and ground state.", "The crystal lies 52 meV per atom above another structure of this formula, one from the Materials Project in space group P6_3/mcm.", "DFT often gives a metal weak moments that the real one lacks, so this one's may not be real."]}, "run_times": {"this_property": ["r²SCAN relaxation in a fixed cell, 7 runs (16 atoms, 320 k-points, spin-polarised): from 35 s (2 steps) to 64 s (3 steps) on 16 vCPUs (AMD EPYC), summing to 5.6 min.", "r²SCAN relaxation in a fixed cell, 5 runs (16 atoms, 320 k-points, spin-polarised): from 2.1 min (2 steps) to 5.7 min (3 steps) on 4 vCPUs (Intel Xeon), summing to 22 min.", "Together these used 3.0 vCPU-hours."]}}